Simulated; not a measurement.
{"series": "Ions by the loss of Cl from MMe3Cl, in the gas", "what_changes": "the central atom, M", "about": "These values are gathered from the members' own records, and the series may have further members that aren't given here. A pair of members is compared in the methods that have both. The methods disagree on it if two put it in opposite orders, each by more than any stated margin, and it's otherwise too close to tell if one is within that margin. Signs are counted likewise. A percentage is null where the mean size is within the margin. Agreement between methods doesn't show that they're right.", "quantities": [{"quantity": "the threshold at 0 K of dissociative attachment, with the electron on what is lost, in eV", "methods_and_checks": ["A threshold is the least energy that an electron has to bring for the parts at rest, with no barrier or resonance calculated, and a negative one means that the step gives out energy. Single points in PySCF, in a triple-zeta basis with diffuse functions (quadruple zeta for CCSD(T)), on ωB97X-D3(BJ) structures, with a shared spin–orbit shift and, unless the value is vertical, zero-point energy. A member may never have been made. Each ion has the lowest form that any start reached. Other isomers weren't searched for, and may lie lower. Thresholds of attachment aren't checked against measurements."], "members": [{"member": "e⁻ + SiMe3Cl → SiMe3 + Cl⁻", "ωB97M-V": 1.57, "PBE0-D3(BJ)": 1.43, "r²SCAN-D4": 1.37, "B2GP-PLYP-D3(BJ)": 1.49, "CCSD(T)": 1.51}, {"member": "e⁻ + GeMe3Cl → GeMe3 + Cl⁻", "ωB97M-V": 0.92, "PBE0-D3(BJ)": 0.93, "r²SCAN-D4": 0.87, "B2GP-PLYP-D3(BJ)": 0.97, "CCSD(T)": 0.98}, {"member": "e⁻ + SnMe3Cl → SnMe3 + Cl⁻", "ωB97M-V": 0.7, "PBE0-D3(BJ)": 0.71, "r²SCAN-D4": 0.65, "B2GP-PLYP-D3(BJ)": 0.73, "CCSD(T)": 0.75}], "agreement": {"margin": 0.05, "all methods": {"on_each_member's_sign": {"agree": 3, "disagree": 0}, "on_each_pair's_order": {"agree": 3, "disagree": 0}}, "PBE0-D3(BJ) against ωB97M-V": {"on_each_member's_sign": {"agree": 3, "disagree": 0}, "on_each_pair's_order": {"agree": 3, "disagree": 0}, "mean_difference": -0.04, "mean_absolute_difference_as_percent_of_the_mean_size": 5.0, "mean_absolute_difference_in_changes_between_members_as_percent_of_their_mean_size": 17.2}, "r²SCAN-D4 against ωB97M-V": {"on_each_member's_sign": {"agree": 3, "disagree": 0}, "on_each_pair's_order": {"agree": 3, "disagree": 0}, "mean_difference": -0.1, "mean_absolute_difference_as_percent_of_the_mean_size": 9.4, "mean_absolute_difference_in_changes_between_members_as_percent_of_their_mean_size": 17.2}, "B2GP-PLYP-D3(BJ) against ωB97M-V": {"on_each_member's_sign": {"agree": 3, "disagree": 0}, "on_each_pair's_order": {"agree": 3, "disagree": 0}, "mean_difference": 0.0, "mean_absolute_difference_as_percent_of_the_mean_size": 5.0, "mean_absolute_difference_in_changes_between_members_as_percent_of_their_mean_size": 14.9}, "CCSD(T) against ωB97M-V": {"on_each_member's_sign": {"agree": 3, "disagree": 0}, "on_each_pair's_order": {"agree": 3, "disagree": 0}, "mean_difference": 0.0167, "mean_absolute_difference_as_percent_of_the_mean_size": 5.3, "mean_absolute_difference_in_changes_between_members_as_percent_of_their_mean_size": 13.8}}}, {"quantity": "the threshold at 0 K of dissociative ionisation, in eV", "methods_and_checks": ["A threshold is the least energy that an electron has to bring for the parts at rest, with no barrier or resonance calculated, and a negative one means that the step gives out energy. Single points in PySCF, in a triple-zeta basis with diffuse functions (quadruple zeta for CCSD(T)), on ωB97X-D3(BJ) structures, with a shared spin–orbit shift and, unless the value is vertical, zero-point energy. A member may never have been made. Each ion has the lowest form that any start reached. Other isomers weren't searched for, and may lie lower. The check that follows covers only the members that are marked as within it. On 16 measured thresholds of dissociative ionisation (of halomethanes, three hydrides and three carbonyls), ωB97M-V is off by a mean of 0.25 eV (2.1%), which passes the limit of 3% that was set beforehand, as do its trends."], "members": [{"member": "e⁻ + SiMe3Cl → SiMe3⁺ + Cl + 2 e⁻", "ωB97M-V": 11.2, "PBE0-D3(BJ)": 11.18, "r²SCAN-D4": 11.24, "B2GP-PLYP-D3(BJ)": 11.16, "CCSD(T)": 11.29}, {"member": "e⁻ + GeMe3Cl → GeMe3⁺ + Cl + 2 e⁻", "ωB97M-V": 10.74, "PBE0-D3(BJ)": 10.71, "r²SCAN-D4": 10.8, "B2GP-PLYP-D3(BJ)": 10.73, "CCSD(T)": 10.83}, {"member": "e⁻ + SnMe3Cl → SnMe3⁺ + Cl + 2 e⁻", "ωB97M-V": 10.59, "PBE0-D3(BJ)": 10.52, "r²SCAN-D4": 10.62, "B2GP-PLYP-D3(BJ)": 10.53, "CCSD(T)": 10.63}], "agreement": {"margin": 0.05, "all methods": {"on_each_member's_sign": {"agree": 3, "disagree": 0}, "on_each_pair's_order": {"agree": 3, "disagree": 0}}, "PBE0-D3(BJ) against ωB97M-V": {"on_each_member's_sign": {"agree": 3, "disagree": 0}, "on_each_pair's_order": {"agree": 3, "disagree": 0}, "mean_difference": -0.04, "mean_absolute_difference_as_percent_of_the_mean_size": 0.4, "mean_absolute_difference_in_changes_between_members_as_percent_of_their_mean_size": 8.2}, "r²SCAN-D4 against ωB97M-V": {"on_each_member's_sign": {"agree": 3, "disagree": 0}, "on_each_pair's_order": {"agree": 3, "disagree": 0}, "mean_difference": 0.0433, "mean_absolute_difference_as_percent_of_the_mean_size": 0.4, "mean_absolute_difference_in_changes_between_members_as_percent_of_their_mean_size": 4.9}, "B2GP-PLYP-D3(BJ) against ωB97M-V": {"on_each_member's_sign": {"agree": 3, "disagree": 0}, "on_each_pair's_order": {"agree": 3, "disagree": 0}, "mean_difference": -0.0367, "mean_absolute_difference_as_percent_of_the_mean_size": 0.3, "mean_absolute_difference_in_changes_between_members_as_percent_of_their_mean_size": 8.2}, "CCSD(T) against ωB97M-V": {"on_each_member's_sign": {"agree": 3, "disagree": 0}, "on_each_pair's_order": {"agree": 3, "disagree": 0}, "mean_difference": 0.0733, "mean_absolute_difference_as_percent_of_the_mean_size": 0.7, "mean_absolute_difference_in_changes_between_members_as_percent_of_their_mean_size": 8.2}}}, {"quantity": "the threshold at 0 K of dissociative attachment, with the electron on what remains, in eV", "methods_and_checks": ["A threshold is the least energy that an electron has to bring for the parts at rest, with no barrier or resonance calculated, and a negative one means that the step gives out energy. Single points in PySCF, in a triple-zeta basis with diffuse functions (quadruple zeta for CCSD(T)), on ωB97X-D3(BJ) structures, with a shared spin–orbit shift and, unless the value is vertical, zero-point energy. A member may never have been made. Each ion has the lowest form that any start reached. Other isomers weren't searched for, and may lie lower. Thresholds of attachment aren't checked against measurements."], "members": [{"member": "e⁻ + SiMe3Cl → SiMe3⁻ + Cl", "ωB97M-V": 4.23, "PBE0-D3(BJ)": 4.23, "r²SCAN-D4": 4.26, "B2GP-PLYP-D3(BJ)": 4.22, "CCSD(T)": 4.12}, {"member": "e⁻ + GeMe3Cl → GeMe3⁻ + Cl", "ωB97M-V": 3.29, "PBE0-D3(BJ)": 3.35, "r²SCAN-D4": 3.31, "B2GP-PLYP-D3(BJ)": 3.31, "CCSD(T)": 3.24}, {"member": "e⁻ + SnMe3Cl → SnMe3⁻ + Cl", "ωB97M-V": 2.73, "PBE0-D3(BJ)": 2.76, "r²SCAN-D4": 2.71, "B2GP-PLYP-D3(BJ)": 2.68, "CCSD(T)": 2.64}], "agreement": {"margin": 0.05, "all methods": {"on_each_member's_sign": {"agree": 3, "disagree": 0}, "on_each_pair's_order": {"agree": 3, "disagree": 0}}, "PBE0-D3(BJ) against ωB97M-V": {"on_each_member's_sign": {"agree": 3, "disagree": 0}, "on_each_pair's_order": {"agree": 3, "disagree": 0}, "mean_difference": 0.03, "mean_absolute_difference_as_percent_of_the_mean_size": 0.9, "mean_absolute_difference_in_changes_between_members_as_percent_of_their_mean_size": 4.0}, "r²SCAN-D4 against ωB97M-V": {"on_each_member's_sign": {"agree": 3, "disagree": 0}, "on_each_pair's_order": {"agree": 3, "disagree": 0}, "mean_difference": 0.01, "mean_absolute_difference_as_percent_of_the_mean_size": 0.7, "mean_absolute_difference_in_changes_between_members_as_percent_of_their_mean_size": 3.3}, "B2GP-PLYP-D3(BJ) against ωB97M-V": {"on_each_member's_sign": {"agree": 3, "disagree": 0}, "on_each_pair's_order": {"agree": 3, "disagree": 0}, "mean_difference": -0.0133, "mean_absolute_difference_as_percent_of_the_mean_size": 0.8, "mean_absolute_difference_in_changes_between_members_as_percent_of_their_mean_size": 4.7}, "CCSD(T) against ωB97M-V": {"on_each_member's_sign": {"agree": 3, "disagree": 0}, "on_each_pair's_order": {"agree": 3, "disagree": 0}, "mean_difference": -0.0833, "mean_absolute_difference_as_percent_of_the_mean_size": 2.4, "mean_absolute_difference_in_changes_between_members_as_percent_of_their_mean_size": 4.0}}}]}